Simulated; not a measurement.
{"formula": "KV3O6(SeO3)2", "space_group": "P6_3", "property": "band gap under pressure", "method": {"name": "r²SCAN, from cells of slightly less and more volume with the shape and atoms relaxed, at 0 K", "program": "dft", "known_error": "In our tests of r²SCAN on nine mostly stiff crystals without moments, the gap's dE/d ln V was on average 1.0 eV from the measured one and its dE/dP 7 meV per GPa, though a soft crystal's error per GPa can be many times that."}, "notes": ["The remaining notes are on the crystal's structure and ground state.", "In a chromate or an alkali metal's vanadate, the gap in r²SCAN can be too wide, as four were by 15 to 23% in our tests."], "caution": "Some of these results are doubtful; see the notes after them.", "values": {"gap_slope_with_pressure_meV_per_GPa": -29.6, "gap_slope_with_log_volume_eV": 0.77, "least_direct_gap_slope_with_log_volume_eV": 0.86, "hydrostatic_bulk_modulus_GPa": 25.9}, "structure": {"cell": {"a": 7.089, "c": 11.577}, "sites": [["K", "2b", "1/3", "2/3", -0.0445], ["V", "6c", 0.1225, 0.3336, 0.318], ["Se", "2a", 0, 0, 0.0982], ["Se", "2b", "1/3", "2/3", 0.5422], ["O", "6c", 0.0798, 0.5383, 0.2932], ["O", "6c", 0.1184, 0.8666, 0.1622], ["O", "6c", 0.1228, 0.8704, 0.8505], ["O", "6c", 0.198, 0.7825, 0.4795]], "relaxed_in": "r²SCAN", "starting_structure": "a measured one from the Crystallography Open Database"}, "ground_state": {"method": "r²SCAN", "program": "dft", "energy_above_hull_meV_per_atom": 0, "band_gap_eV": 2.88, "magnetic_order": "none"}, "notes_on_the_results": {"notes": ["With 2% less and more volume (steps of 0.02 in ln V), and the shape and atoms relaxed, the pressure changes by +0.58 and −0.46 GPa, which is a bulk modulus of 25.9 GPa. Each 1% of volume changes a by 0.14% and c by 0.71%.", "The r²SCAN gap changes by −14 meV when squeezed and by +17 meV when stretched, so dE/d ln V is 0.77 eV and dE/dP is −29.6 meV per GPa.", "The least direct gap changes by −15 meV when squeezed and by +19 meV when stretched, so its dE/d ln V is 0.86 eV and its dE/dP is −33.0 meV per GPa.", "A slope of under 1 eV in the volume is within the method's error, so even its sign is unsure.", "The remaining notes are on the crystal's structure and ground state.", "The crystal's relaxation moved far from the starting structure."]}, "run_times": {"this_property": ["r²SCAN relaxation in a fixed cell, 5 runs (36 atoms, 108 k-points): from 24 s (1 step) to 80 s (7 steps) on 16 vCPUs (AMD EPYC), summing to 4.0 min.", "r²SCAN single point with band energies, 3 runs (36 atoms, 32 k-points, bands at 29 k-points): 22 to 26 s each on 16 vCPUs (AMD EPYC), summing to 71 s.", "Together these used 82 vCPU-minutes."]}}